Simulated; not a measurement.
{"formula": "Na3Rh2VS6", "space_group": "C2/m", "property": "band gap", "method": {"name": "HSE06, without phonons or spin–orbit coupling", "program": "our DFT code", "known_error": "In our tests on 44 magnetic insulators of 3d metals, HSE06 missed the measured gap, mostly an edge of absorption, by 0.7 eV on average, and was usually too wide."}, "notes": ["The least direct gap is taken within one spin.", "HSE06's band edges were sought on its k-mesh, at points where the ground state's bands lie at or near their edges, and where its own levels pointed to a narrower gap. So a place that symmetry doesn't fix is usually taken from those bands, and is only rough.", "HSE06 can open a false gap in a magnetic chalcogenide, pnictide or intermetallic compound of V, Cr, Fe, Co or Ni that is really a metal, or make a real gap far too wide: in one of our tests three times the measured one.", "Coordinates of k are in the reciprocal axes of the conventional cell.", "The remaining notes are on the crystal's structure and ground state.", "r²SCAN can choose the wrong magnetic order, or give one to a crystal that really has none."], "caution": "The crystal's structure or ground state is in some doubt; see the notes after the results.", "values": {"band_gap_eV": 2.07, "gap_type": "indirect", "valence_top_at": "zone-boundary point k = (0, 1, 0)", "conduction_bottom_at": "near k = (0.23, 0.99, −0.37)", "least_direct_gap_eV": 2.2, "least_direct_gap_at": "near k = (0.33, 0, 0)"}, "structure": {"cell": {"a": 6.235, "b": 10.797, "c": 6.688, "beta": 108.1}, "sites": [["Na", "2a", 0, 0, 0], ["Na", "4g", 0, 0.3332, 0], ["Rh", "4h", 0, 0.1667, 0.5], ["V", "2d", 0, 0.5, 0.5], ["S", "4i", 0.2255, 0, 0.6971], ["S", "8j", 0.2356, 0.3299, 0.6967]], "relaxed_in": "r²SCAN", "starting_structure": "a calculated one from the Alexandria database"}, "ground_state": {"method": "r²SCAN", "program": "our DFT code", "energy_above_hull_meV_per_atom": 21, "band_gap_eV": 0.46, "magnetic_order": "ferromagnetic", "kind_of_order_is_decided_in_this_method": false}, "repeats": [{"of": "relaxation and ground state", "report": ["VASP relaxed Na₃Rh₂VS₆ again in r²SCAN, from our DFT code's structure but with its own starting spins, with VASP's own PAW files and energies of the elements. Our DFT code's values are in brackets.", "It has space group C2/m, with a = 6.233 Å (6.235 Å), b = 10.798 Å (10.797 Å), c = 6.668 Å (6.688 Å), β = 108.16° (108.10°), and no atom shifted by more than 0.004 Å within the cell.", "Formation energy: −1.061 eV per atom (−1.049).", "Volume: 17.77 Å³ per atom (17.83).", "Gap in HSE06: 2.08 eV (2.07).", "Gap in r²SCAN: 0.48 eV (0.46).", "Net moment: 2.00 μB per formula unit (2.00).", "Largest site moment: 1.74 μB (1.74).", "Magnetism: undecided, since the lowest states are too close to rank with confidence. One has opposed spins and no net moment, and the results here are for another, which is ferromagnetic, with a net moment of 2.00 μB per formula unit (μ₀M = 0.109 T). The moments within atomic spheres, whose radii are about 0.4 of each atom's shortest bond and so grow with it, are V 1.74 μB.", "No state is clearly lower than this one, of those found from seven collinear starts. On the structure relaxed from parallel spins, rougher runs with fewer k-points give the states these energies in meV per V, by the share of V–V pairs that are opposed: none at 6.23 Å and all at 6.67 Å, −1.3; 2/3 at 6.23 Å and all at 6.67 Å, −0.5; 2/3 at 6.23 Å and none at 6.67 Å, −0.3; parallel, 0. With the full k-points, and relaxed only where that promised a gain, the best other state lies 0.3 meV per V lower. That is within these runs' error, and here parallel spins are shown. The gap depends on the order: in r²SCAN and on the same k-points, the other state, with opposed spins and no net moment, has a gap that is 0.11 eV wider. In the rougher runs, an opposed order at −0.5 meV per V has a gap in r²SCAN that is 0.22 eV wider than parallel spins'. The list leaves out the state without moments, which lies at +1369.", "For the gap, VASP ran HSE06 on a coarse k-mesh. Its gap is corrected by the change in our DFT code's from that mesh to the ground state's, which is under 0.01 eV."], "run_times": {"this_calculation": ["The learned potential PET-OMat, finite-difference Hessian to precondition DFT's relaxation (12 atoms): 11 s on 4 vCPUs (AMD EPYC).", "Our DFT code, HSE06 single point with band energies (12 atoms, 12 k-points, bands at 3 k-points, spin-polarised): 15 s on 16 vCPUs (AMD EPYC)."]}}], "notes_on_the_results": {"notes": ["Both edges belong to the majority spin.", "The remaining notes are on the crystal's structure and ground state.", "The magnetic order is undecided, since the lowest states are too close to rank with confidence.", "The gap depends on the order: in r²SCAN and on the same k-points, another state, with opposed spins and no net moment, has a gap that is 0.11 eV wider."]}, "run_times": {"this_property": ["Our DFT code, HSE06 single point with band energies, 2 runs (12 atoms, 36 k-points, spin-polarised): 25 s (bands at 6 k-points) and 55 s (bands at 1 k-point) on 16 vCPUs."]}}